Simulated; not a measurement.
{"formula": "CsNbCl6", "space_group": "C2/c", "property": "band gap under pressure", "method": {"name": "r²SCAN+rVV10, from cells of slightly less and more volume with the shape and atoms relaxed, at 0 K", "program": "dft", "known_error": "In our tests of r²SCAN on nine mostly stiff crystals without moments, the gap's dE/d ln V was on average 1.0 eV from the measured one and its dE/dP 7 meV per GPa, though a soft crystal's error per GPa can be many times that."}, "notes": ["The remaining notes are on the crystal's structure and ground state.", "The gap of a halide in r²SCAN+rVV10 is typically 25 to 35% too narrow, by our tests."], "caution": "Some of these results are doubtful; see the notes after them.", "values": {"gap_slope_with_pressure_meV_per_GPa": -33.4, "gap_slope_with_log_volume_eV": 0.49, "least_direct_gap_slope_with_log_volume_eV": 0.41, "hydrostatic_bulk_modulus_GPa": 14.8}, "structure": {"cell": {"a": 12.072, "b": 6.224, "c": 12.191, "beta": 101.36}, "sites": [["Cs", "4e", 0, 0.1054, 0.25], ["Nb", "4c", 0.25, 0.25, 0], ["Cl", "8f", 0.0794, 0.3947, 0.8971], ["Cl", "8f", 0.1508, 0.0597, 0.538], ["Cl", "8f", 0.2147, 0.4159, 0.1645]], "relaxed_in": "r²SCAN+rVV10", "starting_structure": "a calculated one from the Materials Project"}, "ground_state": {"method": "r²SCAN+rVV10", "program": "dft", "energy_above_hull_meV_per_atom": 0, "band_gap_eV": 2.57, "magnetic_order": "none"}, "notes_on_the_results": {"notes": ["With 2% less and more volume (steps of 0.02 in ln V), and the shape and atoms relaxed, the pressure changes by +0.32 and −0.27 GPa, which is a bulk modulus of 14.8 GPa. Each 1% of volume changes a by 0.30%, b by 0.39% and c by 0.32%, and the angles too.", "The r²SCAN+rVV10 gap changes by −10 meV when squeezed and by +9 meV when stretched, so dE/d ln V is 0.49 eV and dE/dP is −33.4 meV per GPa.", "The least direct gap changes by −8 meV when squeezed and by +8 meV when stretched, so its dE/d ln V is 0.41 eV and its dE/dP is −27.8 meV per GPa.", "A slope of under 1 eV in the volume is within the method's error, so even its sign is unsure."]}, "run_times": {"this_property": ["r²SCAN+rVV10 relaxation in a fixed cell, 9 runs (16 atoms, 100 k-points): from 9 s (3 steps) to 21 s (4 steps) on 16 vCPUs, summing to 1.9 min.", "r²SCAN+rVV10 single point with band energies, 3 runs (16 atoms, 24 k-points, bands at 33 k-points): 8 to 9 s each on 16 vCPUs, summing to 25 s.", "Together these used 37 vCPU-minutes."]}}